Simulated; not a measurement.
{"formula": "BaCaMgSbP", "space_group": "Cmc2_1", "property": "point defect", "of": {"defect": "O on P's site"}, "method": {"name": "DD-RSH-CAM supercell at one k-point, with the atoms held where r²SCAN+rVV10 left them after a search in PBEsol, and corrected for its size", "program": "Our DFT code for the hybrid's energies, with VASP 6.6.1 for the search and the defect's orbitals, our DFT code for the band gap and the permittivities, and pydefect 0.10.1 for the correction", "known_error": "Seventeen donors' levels were 0.19 eV from measured ones on average, but the six deeper than 0.1 eV were 0.4 off and the worst 1.7. Those checks against measurement, and any on this hybrid's levels in the notes, took its energies from VASP, and weren't repeated with our DFT code's, which are used here."}, "notes": ["Charges from +1 to −1 were calculated, in a supercell of 50 atoms whose images lie 11.8 Å apart. There, at one mean-value k-point, away from Γ, VASP relaxed eleven defect structures with PBEsol, and then, with r²SCAN+rVV10, the best at each charge that the defect held. A relaxation stops, often at its first step in the second functional, once it is predicted to gain under 4 meV more in the first or 8 meV in the second, and that gain is counted. One that runs out of steps may have up to 50 meV left. The size correction (after Kumagai and Oba) uses a static permittivity of 13.8 to 16.6 by axis.", "Only the nearest neighbours are listed, so longer bonds may be left out.", "The remaining notes are on the crystal's structure and ground state.", "Without spin–orbit coupling, a narrow gap in r²SCAN+rVV10 of a compound of Sb, Te, Hg or Tl can be too wide as well as too narrow."], "values": {"host_band_gap_eV": 1.42, "stable_charges": [1, 0], "transition_levels": [{"charges": "+1/0", "above_valence_band_eV": 0.96, "below_conduction_band_eV": 0.47}]}, "structure": {"cell": {"a": 4.514, "b": 17.364, "c": 7.668}, "sites": [["Ba", "4a", 0, 0.2166, 0], ["Ca", "4a", 0, 0.0333, 0.3654], ["Mg", "4a", 0, 0.4073, 0.1951], ["Sb", "4a", 0, 0.4344, 0.5741], ["P", "4a", 0, 0.1574, 0.6087]], "relaxed_in": "r²SCAN+rVV10", "starting_structure": "a calculated one from the Open Quantum Materials Database"}, "ground_state": {"method": "r²SCAN+rVV10", "program": "our DFT code", "energy_above_hull_meV_per_atom": 21, "magnetic_order": "none"}, "notes_on_the_results": {"notes": ["VASP then ran DD-RSH-CAM on three of the defect's structures and on the perfect cell, with the atoms held. Those are the states that were stable in r²SCAN or might become so, and the hybrid hasn't tested any other charge. The valence-band top is the perfect cell's highest level, moved by r²SCAN's step from its k-point to the true top, and the gap of 1.4 eV is DD-RSH-CAM's by our DFT code. These values leave out spin–orbit coupling, which narrows the ground state's gap by 0.08 eV. DD-RSH-CAM's share of exact exchange falls from 100% at short range to 12% at long range, which is the inverse of the crystal's electronic permittivity, and is half way between at 0.4 Å. Our DFT code then ran each of VASP's DD-RSH-CAM supercells again, with its own PAW files, starting from VASP's spins, and sought no other spin. The hybrid's energies and forces, the potentials for its size corrections and the perfect cell's levels are all our DFT code's. VASP's runs give only the shapes and heights of the defect's orbitals, which decide whether a state counts, and the atoms' shares of the spin.", "As the Fermi level rises through the gap, the defect's charge goes from +1 to 0. (+1/0) lies 0.96 eV above the valence-band top and 0.47 eV below the conduction-band bottom. No negative state was found to be stable in the gap (though the crossing (0/−1) lies only 0.02 eV inside the conduction band).", "Counting from the valence-band top, the study from r²SCAN+rVV10's energies, in HSE06's gap of 1.3 eV, has (+1/0) at 0.91 eV. That puts (+1/0) 0.39 eV below HSE06's conduction-band bottom.", "At a charge of +1, it has 2 Mg at 2.09 Å, 1 Ca at 2.35 Å and 1 Ba at 3.08 Å, where P had 2 Mg at 2.61 Å, 1 Ca at 2.85 Å and 3 Ba at 3.17 to 3.25 Å (of which 2 Ba are now 3.96 Å away), and lies 0.8 Å off the site. At a charge of 0, with one unpaired electron and 60% of the atoms' spin on one Mg, two Ba and one O, it has 1 Mg at 1.95 Å, 1 Ca at 2.26 Å and 2 Ba at 2.64 to 2.83 Å, where P had 2 Mg at 2.61 Å, 1 Ca at 2.85 Å and 3 Ba at 3.17 to 3.25 Å (of which 1 Ba is now 4.02 Å away and 1 Mg is now 3.72 Å away), and lies 0.9 Å off the site, and one Ca atom has moved 0.7 Å towards the defect's site."]}, "run_times": {"this_property": ["Our DFT code, r²SCAN DFPT permittivity and Born charges with their ground state (10 atoms, 80 k-points, 270-point k-mesh for the density and further k-points of its own for the field's response): 75 s on 16 vCPUs (AMD EPYC).", "Our DFT code, RPA@r²SCAN dielectric matrix at one q-point with its ground state (10 atoms, 3 k-points, 1,254 empty bands, 150 eV screening cutoff): 55 s on 16 vCPUs (Intel Xeon).", "Our DFT code, DD-RSH-CAM single point (10 atoms, 48 k-points): 2.7 min on 16 vCPUs (Intel Xeon).", "Our DFT code, DD-RSH-CAM's screened stand-in single point with band energies (10 atoms, 48 k-points, bands at 1 k-point): 2.1 min on 16 vCPUs (Intel Xeon).", "Our DFT code, r²SCAN single point, 2 runs (10 atoms): 9 s (36 k-points) and 18 s (160 k-points) on 4 vCPUs (AMD EPYC).", "Our DFT code, r²SCAN single point with band energies, 2 runs (10 atoms, 36 k-points): 15 s (bands at 17 k-points) and 26 s (bands at 62 k-points) on 4 vCPUs (AMD EPYC).", "Our DFT code, HSE06 single point with band energies (10 atoms, 48 k-points, bands at 1 k-point): 1.9 min on 16 vCPUs (Intel Xeon).", "Our DFT code, r²SCAN single point with band energies (10 atoms, 80 k-points, bands at 4 k-points): 23 s on 4 vCPUs (Intel Xeon).", "Our DFT code, r²SCAN DFPT Γ-point phonons, permittivity and Born charges with their ground state (10 atoms, 80 k-points, 270-point k-mesh for the density and further k-points of its own for the field's response): 2.5 min on 16 vCPUs (Intel Xeon).", "pydefect, finite-size charge corrections, 14 runs: 1 to 3 s each on 4 vCPUs (AMD EPYC), summing to 31 s.", "Our DFT code, DD-RSH-CAM single point of a supercell, 4 runs (50 atoms, 1 k-point): from 4.0 min to 6.8 min (spin-polarised) on 4 vCPUs (Intel Xeon), summing to 21 min.", "Its runs, timed or not, include those on the perfect crystal, and the semilocal search for the defect's structures."]}}